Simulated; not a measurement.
{"formula": "Ba2TiTe4", "space_group": "P2_1/m", "property": "orbital make-up of the electronic states", "method": {"name": "r²SCAN+rVV10, with Löwdin's projections of the states", "program": "our DFT code", "known_error": "In our tests on 61 crystals, our DFT code and VASP agreed within 0.05 eV on a centre and 1 point on a share nine times in ten, but another choice of orbitals often changes a share by 10 to 60% of itself, and typically moves a centre by 0.1 eV, or by 0.3 for an early metal's d and 0.7 for a metal's p."}, "notes": ["Our DFT code projects the states on free atoms' orbitals, made orthogonal by Löwdin's method, and our own script averages over energy, so counts and shares are approximate.", "A shell's centre is the mean energy of the middle 80% of its filled states, over all its element's atoms, and its marks are the means around their 10% and 90% points. Its count includes its share of the bonds, so a formally empty shell has one too.", "Energies are from the valence-band top, and states are counted down to −17 eV. A shell may have gaps between its marks, so its centre is a mean and needn't be a level. Weight in a distant band can pull a mark far out, and the centre too.", "The shares of the highest filled and the lowest empty state are means over any states that are degenerate with them. Those within 0.3 eV can differ, since a flatter band nearby can outweigh that state.", "The rest of the states lies in shells that aren't named, such as most elements' outer s, or in no orbital, as between the atoms. Most metals' empty p shells aren't projected on, so their neighbours' counts and shares take in part of that weight.", "The empty d shell of Ba is projected on for the shares, and not for the counts.", "The d shell of Ba is wide enough to take in part of the neighbours' states, so its weight in the filled states can be too high.", "These states are calculated without spin–orbit coupling, which would split Ba 5p and Te 5p.", "The remaining notes are on the crystal's structure and ground state.", "The gap in r²SCAN+rVV10 is typically 20 to 30% too narrow, by our tests."], "values": {"filled_shells": {"Ba 5p": {"electrons_per_atom": 6.0, "centre_eV": -13.12, "lower_mark_eV": -13.3, "upper_mark_eV": -12.7}, "Ti 3d": {"electrons_per_atom": 2.8, "centre_eV": -1.62, "lower_mark_eV": -4.2, "upper_mark_eV": -0.7}, "Te 5s": {"electrons_per_atom": 1.8, "centre_eV": -10.08, "lower_mark_eV": -10.7, "upper_mark_eV": -9.5}, "Te 5p": {"electrons_per_atom": 4.9, "centre_eV": -1.68, "lower_mark_eV": -2.9, "upper_mark_eV": -0.6}}, "shares_within_0.3_eV_of_the_valence_band_top_percent": {"Te 5p": 77, "Ti 3d": 12, "Ba 5d": 9, "Te 5s": 1, "the rest": 2}, "shares_within_0.3_eV_of_the_conduction_band_bottom_percent": {"Ti 3d": 70, "Te 5p": 13, "Ba 5d": 12, "Te 5s": 1, "the rest": 5}, "shares_of_the_highest_filled_state_percent": {"Te 5p": 81, "Ti 3d": 10, "Ba 5d": 6, "Te 5s": 1, "the rest": 1}, "shares_of_the_lowest_empty_state_percent": {"Ti 3d": 69, "Ba 5d": 17, "Te 5p": 8, "Te 5s": 1, "the rest": 5}}, "structure": {"cell": {"a": 7.553, "b": 7.524, "c": 9.801, "beta": 108.8}, "sites": [["Ba", "2e", 0.2127, 0.25, 0.0433], ["Ba", "2e", 0.2809, 0.25, 0.5777], ["Ti", "2e", 0.7862, 0.25, 0.205], ["Te", "2e", 0.5793, 0.25, 0.3711], ["Te", "2e", 0.6183, 0.25, 0.9287], ["Te", "4f", 0.0209, 0.5102, 0.2729]], "relaxed_in": "r²SCAN+rVV10", "starting_structure": "a calculated one from the Alexandria database"}, "ground_state": {"method": "r²SCAN+rVV10", "program": "our DFT code", "energy_above_hull_meV_per_atom": 36, "magnetic_order": "none"}, "notes_on_the_results": {"notes": ["The highest energy at which Ba 5p holds most of the states is −12.91 eV, and the next band begins 2.00 eV above that."]}, "run_times": {"this_property": ["Our DFT code, r²SCAN+rVV10 single point with density of states, 2 runs (14 atoms, 48 k-points, 384-point k-mesh for the density of states): 60 to 67 s each on 16 vCPUs (AMD EPYC).", "Of these, the runs added for the analysis of the shells (methods run: r²SCAN+rVV10) used 16 vCPU-minutes.", "Of these, the runs added for the analysis of the band edges (methods run: r²SCAN+rVV10) used 18 vCPU-minutes.", "A calculation may also rest on runs that weren't added for it."]}}